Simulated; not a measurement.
{"material": "amorphous SiO₂/largely crystalline HfO₂ with an oxide layer of 75% V and 25% Ti", "family": "dipole layers between amorphous silica and largely crystalline hafnia", "design": {"dopant": "V", "codopant": "Ti", "share": 25}, "added_cations_1e14_per_cm2": {"Ti": 1.81, "V": 5.44}, "method": "Learned potentials made this structure. NEP89 quenched the two films, and PET-MAD relaxed them, and then, with every mass set to 25 u, melted the middle of the stack at 5000 K, held it at 3200 K for 4.5 ps, cooled it to 1400 K in 9 ps and then to 100 K, and relaxed it. r²SCAN at 500 eV (PAW, Γ point, dipole correction) then relaxed it for up to 12 steps, towards 0.12 eV/Å. Atoms tagged 0 stayed where the potentials put them, and those tagged 2 moved as one body. The undoped stacks' and crystalline oxides' values were calculated beforehand in the DFT code, with the same PAW files. A threshold shift is the vacuum step of a blank, which is the same stack with a layer of HfO₂, less this stack's.", "check_against_measurements": "This method missed its check: for six elements, differences between mean shifts were 0.32 V off, where 0.25 was allowed and predicting no change gives 0.44. That supports a large change's direction, and not its size. The other quantities are unchecked. Measured with Ti alone, in other stacks: about +0.25 V for 1 nm of its oxide (Maeng et al., Applied Physics Letters 96, 082905, 2010). No measured shift was compared for V.", "limits": "There is no silicon channel, gate metal or fixed charge, and the layer was put at the interface by hand. The potentials have no explicit long-range electrostatics. PET-MAD's energies favour large dipoles more than r²SCAN's do, so it probably exaggerates differences between layers. The slab's free faces can set its gap. The melt's height is fixed by an assumed volume for each oxide, which the added thickness mostly repeats.", "note": "This is one small glass. Its step scatters from glass to glass by 0.6 to 1.2 V, depending on the layer, so only the mean of many is a prediction. A state's shares are as the DFT code divides it among the atoms, and another division would give other shares.", "zero_of_the_shifts": "The blank only adds HfO₂ to HfO₂, which should shift nothing, yet its vacuum step lies 0.26 ± 0.05 V from that of the stack with no layer, for an unknown cause. So the zero of these shifts is unsure by about that much, and those from the blank were mostly more negative than the measured ones. This layer's mean shift is negative from the blank and positive from the stack with no layer, so the calculation doesn't show which way it moves a threshold.", "threshold_shift_of_all_cells_V": {"mean": -0.222, "standard_error": 0.061, "cells": 125, "mean_from_the_stack_with_no_layer": 0.061}, "r2SCAN": {"vacuum_step_hafnia_less_silica_eV": -1.948, "slab_gap_eV": 2.654, "highest_filled_state_shares": {"O": 0.95, "Si": 0.0, "Hf": 0.04, "V": 0.01, "Ti": 0.0}, "lowest_empty_state_shares": {"O": 0.26, "Si": 0.0, "Hf": 0.01, "V": 0.69, "Ti": 0.03}, "threshold_shift_V": 0.355, "largest_force_left_eV_per_angstrom": 0.087, "dopants": {"Ti": {"effective_coordination_number": 4.19, "oxygen_bond_angstrom": 1.843, "share_of_its_oxygens_on_Si": 0.44, "share_of_its_oxygens_on_Hf": 0.33}, "V": {"effective_coordination_number": 3.76, "oxygen_bond_angstrom": 1.711, "share_of_its_oxygens_on_Si": 0.13, "share_of_its_oxygens_on_Hf": 0.65}}, "Si_O_Si_bridges": 44, "oxygens_on_one_Si": 8, "O_O_bonds": 0}, "structure_from_the_learned_potentials": {"cell_angstrom": [10.5, 10.5, 30.0], "elements": "O O O Si O O Si O O Si Si Si O O Si Si O Si O Si O Si Si Si O O Si O Si O O O Si Si O O Si O O Si O O Si O O O O O O O O O O Si O Si Si O O Si O O O O O O O O Si O O O O O O O Hf Hf Hf Hf Hf Hf O Hf O Hf O O O O Hf O Hf O O O Hf O O Hf O O O O O O Hf Hf O O O O Hf Hf O O O O O O O O O O Hf O O O O O Hf Hf Hf Hf O Hf O Hf O O O O O Hf O O V O V O O O O V O O O V O O Ti O O O O V Ti O O V O", "tags": "100100001000001110111101111100100010100001000010111100110001100001110101211222212111111212221122221122111111212121212111212221212211222212121221111111111111111111111111111", "positions_angstrom": [[1.244, 10.418, 12.854], [1.394, 6.51, 7.576], [8.62, 4.161, 5.319], [0.396, 6.631, 11.207], [8.257, 10.079, 8.858], [5.277, 7.773, 5.791], [3.845, 8.242, 6.358], [9.301, 0.424, 6.757], [5.307, 8.217, 10.325], [4.896, 7.31, 9.069], [1.675, 0.043, 8.944], [8.517, 4.153, 8.447], [9.757, 8.275, 7.49], [2.667, 0.768, 7.907], [8.37, 10.104, 10.5], [7.008, 2.376, 11.203], [5.666, 2.41, 12.116], [6.628, 7.547, 6.644], [4.174, 5.966, 9.693], [2.592, 0.138, 12.006], [4.054, 2.131, 10.045], [2.655, 6.983, 15.676], [4.367, 3.67, 6.362], [4.035, 8.046, 13.094], [9.888, 10.058, 11.085], [9.794, 5.584, 11.785], [8.321, 5.049, 11.356], [0.459, 7.92, 12.2], [2.022, 5.938, 6.194], [6.277, 7.185, 8.211], [7.734, 8.803, 11.231], [3.202, 4.806, 6.227], [3.911, 0.792, 6.897], [8.727, 9.536, 7.408], [6.521, 2.69, 9.669], [3.847, 7.892, 7.962], [0.013, 9.459, 12.464], [3.892, 2.138, 5.939], [4.679, 3.568, 7.951], [0.535, 7.675, 8.297], [0.061, 2.708, 6.488], [8.026, 3.502, 11.784], [7.195, 4.681, 5.989], [7.486, 8.92, 6.577], [1.434, 8.998, 8.54], [0.747, 5.16, 5.477], [9.596, 9.562, 13.809], [3.81, 9.864, 6.116], [10.494, 7.122, 9.719], [7.683, 0.921, 11.138], [1.703, 8.098, 16.418], [10.472, 3.254, 16.212], [7.202, 4.192, 7.527], [10.064, 4.243, 6.138], [7.155, 6.061, 11.836], [3.436, 5.663, 11.124], [5.148, 2.332, 8.879], [7.341, 6.294, 5.928], [0.371, 0.977, 8.743], [4.14, 2.609, 11.593], [2.243, 0.071, 10.436], [2.702, 7.331, 5.604], [9.688, 4.899, 7.59], [8.979, 2.593, 8.563], [5.714, 4.137, 5.511], [1.843, 5.916, 11.108], [3.694, 4.16, 11.655], [8.3, 5.017, 9.749], [9.943, 1.676, 7.612], [3.002, 7.652, 14.248], [5.21, 1.019, 7.893], [3.558, 9.405, 12.372], [9.991, 0.903, 24.681], [9.973, 7.285, 20.773], [10.019, 4.473, 21.015], [1.242, 3.296, 22.665], [2.994, 4.713, 23.146], [1.242, 2.051, 24.253], [8.248, 7.295, 24.256], [10.03, 5.803, 19.367], [6.494, 4.714, 23.146], [8.239, 3.198, 20.508], [9.885, 1.942, 20.727], [8.244, 8.45, 20.529], [5.538, 9.126, 16.044], [1.631, 4.03, 16.935], [2.771, 4.589, 20.91], [8.253, 8.545, 22.674], [8.314, 4.594, 19.02], [1.244, 5.824, 22.866], [9.995, 9.96, 23.159], [1.245, 8.545, 22.673], [1.172, 3.01, 20.459], [0.924, 4.373, 18.845], [9.998, 8.592, 24.636], [2.993, 8.594, 24.629], [8.243, 2.048, 24.251], [2.992, 3.346, 24.621], [6.572, 7.29, 20.748], [6.597, 5.807, 19.384], [9.992, 3.344, 24.626], [4.743, 0.575, 22.862], [10.078, 9.828, 20.992], [1.965, 5.533, 15.682], [4.059, 6.962, 16.491], [6.627, 4.536, 20.967], [4.887, 8.703, 20.398], [8.829, 2.278, 16.516], [4.745, 5.828, 22.858], [5.643, 8.26, 13.301], [6.491, 3.345, 24.617], [3.669, 8.7, 18.322], [2.991, 9.962, 23.155], [6.66, 0.436, 19.036], [2.998, 6.151, 24.674], [6.05, 8.911, 18.643], [8.245, 0.572, 22.867], [8.29, 7.054, 18.941], [2.99, 9.216, 21.043], [6.627, 9.767, 21.053], [2.993, 0.905, 24.677], [4.749, 0.264, 19.855], [1.241, 0.573, 22.868], [4.741, 3.301, 22.663], [6.493, 9.962, 23.155], [8.408, 9.867, 19.053], [6.495, 6.151, 24.674], [10.102, 0.423, 16.564], [8.249, 3.296, 22.665], [8.246, 5.824, 22.862], [10.099, 0.616, 19.2], [4.543, 1.939, 20.918], [4.742, 2.051, 24.247], [4.746, 7.298, 24.253], [9.994, 6.15, 24.679], [9.995, 4.711, 23.151], [6.515, 6.687, 17.283], [1.245, 7.296, 24.257], [2.659, 1.791, 21.094], [6.496, 8.593, 24.626], [0.959, 9.541, 18.82], [4.744, 8.55, 22.67], [6.491, 0.905, 24.675], [1.146, 8.527, 20.62], [3.181, 1.595, 12.401], [4.116, 6.718, 12.142], [5.235, 8.1, 17.186], [4.27, 2.996, 19.251], [4.768, 2.958, 17.65], [5.795, 4.4, 17.671], [4.494, 6.572, 19.779], [7.987, 0.787, 15.285], [3.374, 2.965, 16.642], [2.997, 5.72, 19.582], [8.568, 8.716, 16.274], [8.476, 1.852, 18.462], [10.131, 6.305, 17.388], [6.651, 5.022, 15.988], [5.576, 5.137, 14.846], [1.644, 6.831, 19.582], [6.399, 7.719, 11.725], [8.101, 5.958, 15.546], [6.692, 1.889, 20.467], [7.409, 3.452, 15.845], [2.611, 0.168, 16.796], [2.244, 9.337, 17.553], [8.557, 7.012, 16.946], [5.769, 1.573, 17.531], [1.072, 1.858, 18.793], [9.135, 10.08, 15.433], [3.174, 5.085, 18.093]]}, "structure_after_r2SCAN": {"cell_angstrom": [10.5, 10.5, 30.0], "elements": "O O O Si O O Si O O Si Si Si O O Si Si O Si O Si O Si Si Si O O Si O Si O O O Si Si O O Si O O Si O O Si O O O O O O O O O O Si O Si Si O O Si O O O O O O O O Si O O O O O O O Hf Hf Hf Hf Hf Hf O Hf O Hf O O O O Hf O Hf O O O Hf O O Hf O O O O O O Hf Hf O O O O Hf Hf O O O O O O O O O O Hf O O O O O Hf Hf Hf Hf O Hf O Hf O O O O O Hf O O V O V O O O O V O O O V O O Ti O O O O V Ti O O V O", "tags": "100100001000001110111101111100100010100001000010111100110001100001110101211222212111111212221122221122111111212121212111212221212211222212121221111111111111111111111111111", "positions_angstrom": [[1.232, 10.423, 12.864], [1.394, 6.51, 7.576], [8.62, 4.161, 5.319], [0.372, 6.655, 11.222], [8.257, 10.079, 8.858], [5.277, 7.773, 5.791], [3.845, 8.242, 6.358], [9.301, 0.424, 6.757], [5.307, 8.215, 10.33], [4.896, 7.31, 9.069], [1.675, 0.043, 8.944], [8.517, 4.153, 8.447], [9.757, 8.275, 7.49], [2.667, 0.768, 7.907], [8.352, 10.106, 10.497], [6.995, 2.379, 11.203], [5.652, 2.432, 12.115], [6.628, 7.547, 6.644], [4.161, 5.971, 9.693], [2.58, 0.136, 12.009], [4.053, 2.126, 10.043], [2.36, 7.193, 15.636], [4.367, 3.67, 6.362], [4.002, 8.038, 13.088], [9.874, 10.088, 11.078], [9.777, 5.592, 11.788], [8.31, 5.049, 11.352], [0.383, 7.941, 12.228], [2.022, 5.938, 6.194], [6.277, 7.185, 8.211], [7.736, 8.801, 11.241], [3.202, 4.806, 6.227], [3.911, 0.792, 6.897], [8.727, 9.536, 7.408], [6.518, 2.698, 9.67], [3.847, 7.892, 7.962], [-0.019, 9.495, 12.463], [3.892, 2.138, 5.939], [4.679, 3.568, 7.951], [0.535, 7.675, 8.297], [0.061, 2.708, 6.488], [8.026, 3.498, 11.782], [7.195, 4.681, 5.989], [7.486, 8.92, 6.577], [1.434, 8.998, 8.54], [0.747, 5.16, 5.477], [9.527, 9.68, 13.79], [3.81, 9.864, 6.116], [10.493, 7.133, 9.726], [7.648, 0.913, 11.14], [1.43, 8.452, 16.155], [10.145, 3.588, 15.992], [7.202, 4.192, 7.527], [10.064, 4.243, 6.138], [7.13, 6.046, 11.834], [3.419, 5.67, 11.121], [5.148, 2.332, 8.879], [7.341, 6.294, 5.928], [0.371, 0.977, 8.743], [4.125, 2.612, 11.587], [2.227, 0.07, 10.442], [2.702, 7.331, 5.604], [9.688, 4.899, 7.59], [8.979, 2.593, 8.563], [5.714, 4.137, 5.511], [1.83, 5.961, 11.139], [3.659, 4.159, 11.638], [8.293, 5.018, 9.748], [9.943, 1.676, 7.612], [2.911, 7.635, 14.186], [5.21, 1.019, 7.893], [3.535, 9.395, 12.354], [9.703, 1.377, 24.47], [9.687, 7.771, 20.553], [9.722, 4.966, 20.813], [0.954, 3.77, 22.454], [2.706, 5.187, 22.936], [0.954, 2.525, 24.042], [7.96, 7.769, 24.046], [9.702, 6.318, 19.121], [6.206, 5.188, 22.935], [7.953, 3.686, 20.288], [9.624, 2.427, 20.434], [7.951, 8.927, 20.339], [4.964, 9.438, 15.777], [1.317, 4.147, 16.866], [2.484, 5.107, 20.715], [7.965, 9.019, 22.463], [8.006, 5.091, 18.819], [0.955, 6.298, 22.655], [9.706, 10.433, 22.948], [0.957, 9.019, 22.462], [0.864, 3.516, 20.247], [0.523, 4.854, 18.614], [9.71, 9.066, 24.425], [2.705, 9.068, 24.418], [7.955, 2.522, 24.04], [2.703, 3.82, 24.411], [6.253, 7.769, 20.583], [6.279, 6.298, 19.205], [9.704, 3.818, 24.416], [4.454, 1.049, 22.652], [9.815, 10.318, 20.765], [1.62, 5.774, 15.734], [3.671, 7.254, 16.604], [6.325, 5.001, 20.763], [4.588, 9.193, 20.205], [8.468, 2.699, 16.22], [4.457, 6.302, 22.647], [5.609, 8.261, 13.3], [6.203, 3.819, 24.406], [3.325, 9.284, 18.083], [2.703, 10.436, 22.945], [6.394, 0.905, 18.84], [2.71, 6.625, 24.464], [5.736, 9.387, 18.408], [7.957, 1.046, 22.656], [7.925, 7.55, 18.771], [2.692, 9.693, 20.837], [6.348, 10.243, 20.84], [2.705, 1.379, 24.467], [4.472, 0.728, 19.675], [0.953, 1.047, 22.657], [4.452, 3.775, 22.452], [6.205, 10.436, 22.944], [8.136, 10.345, 18.862], [6.207, 6.625, 24.463], [9.708, 0.761, 16.491], [7.961, 3.77, 22.454], [7.958, 6.298, 22.652], [9.828, 1.1, 18.889], [4.259, 2.398, 20.724], [4.454, 2.525, 24.036], [4.458, 7.772, 24.042], [9.706, 6.623, 24.468], [9.707, 5.185, 22.94], [6.173, 7.134, 17.112], [0.957, 7.77, 24.047], [2.363, 2.307, 20.86], [6.208, 9.067, 24.416], [0.669, 10.01, 18.57], [4.456, 9.024, 22.46], [6.203, 1.379, 24.465], [0.853, 9.012, 20.388], [3.178, 1.59, 12.402], [4.115, 6.715, 12.136], [4.828, 8.53, 17.046], [4.036, 3.344, 19.004], [4.548, 3.353, 17.411], [5.505, 4.844, 17.49], [4.19, 7.099, 19.497], [7.902, 1.28, 14.797], [3.172, 3.289, 16.415], [2.709, 6.193, 19.366], [7.949, 9.304, 16.042], [8.184, 2.322, 18.198], [9.753, 7.015, 17.201], [6.326, 5.515, 15.832], [5.208, 5.617, 14.729], [1.355, 7.308, 19.319], [6.392, 7.721, 11.733], [7.754, 6.48, 15.371], [6.427, 2.361, 20.263], [7.078, 3.94, 15.656], [2.151, 0.577, 16.397], [1.885, 9.77, 17.237], [8.144, 7.59, 16.754], [5.569, 1.973, 17.271], [0.833, 2.402, 18.474], [8.864, 10.468, 15.218], [2.866, 5.298, 18.032]]}, "run_times": ["melt and quench of 2 cells with the learned potential PET-MAD, 64 runs (171 atoms): 2,806 to 5,474 s each on 4 vCPUs (AMD EPYC, Intel Xeon).", "r²SCAN relaxation, 127 runs (171 atoms): 115 to 875 s each on 16 vCPUs (AMD EPYC, Intel Xeon).", "HSE06 single point, 4 runs (171 atoms): 516 to 1,240 s each on 16 vCPUs (AMD EPYC, Intel Xeon)."]}